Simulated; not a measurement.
{"formula": "LaYSb", "space_group": "I4/mmm", "property": "relaxed structure and formation energy", "method": {"name": "r²SCAN+rVV10", "program": "dft", "known_error": "On compounds with a large volume per atom in our tests, it missed measured formation enthalpies by 0.06 eV per atom and volumes by 1.7% on average. Its competing phases and elements may have used any of our builds. Put on one zero, their energies agreed within 0.13 meV per atom in nine of ten, but about one magnetic run in fifty ended in another state."}, "notes": ["A learned potential took the relaxation's first steps, and DFT finished it. No distortion of lower symmetry was looked for, except any that an order of spins or orbitals brings, so the crystal may be unstable against one.", "The values with spin–orbit coupling rest on a further run, with no atom moved and the spins started along c. All the others leave it out.", "The hull is built from a list of measured and predicted phases of these elements, in the same method. Most of those were relaxed by a learned potential and then loosely by DFT, which in a few left the potential's cell as it was.", "In our tests the cohesive energies of 22 transition metals missed by 0.4 eV per atom on average, and a compound carries its elements' errors in proportion.", "The states at the Fermi level are averaged over about 0.1 eV.", "The formation energy is relative to double hcp La, hcp Y (ferromagnetic in r²SCAN+rVV10, unlike the real metal; the moments lower that metal by about 40 meV per Y atom) and rhombohedral Sb.", "Our list of phases has no other structure of this formula, so none was compared.", "r²SCAN+rVV10 can give a metal moments that are too large, or that the real one lacks, and can choose the wrong order."], "values": {"formation_energy_eV_per_atom": -1.04, "energy_above_hull_meV_per_atom": 2, "cohesive_energy_eV_per_atom": 4.83, "band_gap_eV": 0.0, "states_at_fermi_level_per_eV_per_atom": 0.71, "unenhanced_sommerfeld_coefficient_mJ_per_K2_per_mol_of_atoms": 1.68, "density_g_per_cm3": 6.21, "volume_Å3_per_atom": 31.14, "magnetic_order": "ferromagnetic", "kind_of_order_is_decided_in_this_method": true, "net_moment_μB_per_formula_unit": 1.64, "formation_energy_with_spin_orbit_eV_per_atom": -1.041, "band_gap_with_spin_orbit_eV": 0.0, "states_at_fermi_level_with_spin_orbit_per_eV_per_atom": 0.71, "dimensions_of_bonding": 3, "is_polar": false, "nearest_neighbours_Å": {"Y–Sb": 3.23, "La–Sb": 3.38}, "neighbours": {"La": "5 Sb (4 at 3.38 and 1 at 3.39 Å), 4 Y at 3.90 Å and 4 La at 4.11 Å", "Y": "4 Sb at 3.23 Å, 4 Y at 3.26 Å and 4 La at 3.90 Å", "Sb": "4 Y at 3.23 Å and 5 La (4 at 3.38 and 1 at 3.39 Å)"}, "lowest_mixture_of_other_formulas": [{"formula": "La2Sb", "space_group": "I4/mmm", "share_of_atoms": 0.5, "formation_energy_eV_per_atom": -1.091, "structure_is_from": "the Materials Project"}, {"formula": "Y5Sb3", "space_group": "P6_3/mcm", "share_of_atoms": 0.444, "formation_energy_eV_per_atom": -1.117, "structure_is_from": "the Materials Project"}, {"formula": "Y", "share_of_atoms": 0.056}], "energy_above_that_mixture_meV_per_atom": 2}, "structure": {"cell": {"a": 4.608, "c": 17.597}, "sites": [["La", "4e", 0, 0, 0.1789], ["Y", "4c", 0, 0.5, 0], ["Sb", "4e", 0, 0, 0.3714]], "relaxed_in": "r²SCAN+rVV10", "before_relaxation": {"source": "a guess, made by putting other elements into another crystal's structure, and relaxing or resizing it with learned potentials", "space_group": "I4/mmm", "cell": {"a": 4.627, "c": 17.404}, "sites": [["La", "4e", 0, 0, 0.1774], ["Y", "4c", 0, 0.5, 0], ["Sb", "4e", 0, 0, 0.3701]]}}, "notes_on_the_results": {"notes": ["The relaxed crystal is itself among the listed phases, one built by analogy with a form of LaScSb."]}, "run_times": {"relaxation_and_ground_state": ["The learned potential PET-MAD, first guess at the structure, which DFT may not use (6 atoms): 8 s on 4 vCPUs (Intel Xeon).", "r²SCAN+rVV10 single point, 6 runs (6 atoms): from 7 s (243 k-points, light settings) to 31 s (512 k-points, spin-polarised) on 4 vCPUs (AMD EPYC), summing to 98 s.", "r²SCAN+rVV10 single point, 9 runs (spin-polarised): from 9 s (12 atoms, 144 k-points, light settings) to 47 s (24 atoms, 128 k-points) on 16 vCPUs (AMD EPYC), summing to 3.4 min.", "r²SCAN+rVV10 relaxation, 2 runs (spin-polarised): 10 s (6 atoms, 243 k-points, 4 steps) and 59 s (24 atoms, 64 k-points, 5 steps) on 16 vCPUs (AMD EPYC).", "r²SCAN+rVV10 single point, 2 runs (6 atoms, 243 k-points, spin-polarised, light settings): 55 s to 1.7 min each on 4 vCPUs (AMD EPYC).", "r²SCAN+rVV10 single point with band energies (6 atoms, 512 k-points, bands at 127 k-points, spin-polarised): 15 s on 16 vCPUs (AMD EPYC).", "r²SCAN+rVV10 single point with density of states (6 atoms, 147 k-points, 1,176-point k-mesh for the density of states, spin-polarised): 12 s on 16 vCPUs (AMD EPYC).", "r²SCAN+rVV10+SOC single point with density of states (6 atoms, 147 k-points, 1,176-point k-mesh for the density of states): 27 s on 16 vCPUs (AMD EPYC).", "Together these used 1.7 vCPU-hours."]}}